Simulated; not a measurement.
{"film": "amorphous In–Sn oxide (In:Sn = 5:1)", "defect": "an oxygen vacancy", "series": "Oxygen vacancies in amorphous In–Sn oxide (In:Sn = 5:1), from site to site", "method": "Plane-wave PAW DFT in our DFT code, at the one k-point (¼, ¼, ¼) and at the film's own fixed lattice. r²SCAN found the structures, with the middle of a smooth cutoff at 330 eV in the searches and then at 540 eV. HSE06, DD-PBE0 and HISS are single points at those structures, at 510 eV. DD-PBE0 has 1/ε∞ = 0.242 of exact exchange, by the film's calculated ε∞, and HISS is a double range-separated hybrid. An even number of electrons was relaxed without spin, and then tested for a lower magnetic state in r²SCAN, but in the hybrids only at saddles with a narrow gap. \"HSE06, relaxed\" is no single point, but has each structure converged again in HSE06. At each charge DFT relaxed starting structures about the site, and for a full shell that stayed there a learned potential proposed more. The lowest form at the site was taken, which needn't be the lowest in the cell. Where hops were searched, it then settled, step by step, into any lower minimum that it reaches with its electrons kept, either over less than 0.2 eV or, if that minimum is no hop away, by a way no higher than its lowest hop. Values are for the settled form unless they say otherwise. A vacancy lies at that O site of the perfect film which is left over when all O are matched to those by the least movement, so it can move while trapped electrons stay on some of the same metals. An ionised one often settles at another site, and its main level then includes that move. Annealing, which wasn't done, would let an ionised one find lower sites and the glass close up further about it, and so raise its levels. Where no other start held two electrons, some moved metals or an O by 1 to 3 Å to make room for them, and how fast such a form arises is unknown. A formation energy has the Fermi level at the conduction edge, counts O from ½O₂ and H from ½H₂ at rest, and has Kumagai and Oba's correction for a charge's images. A level (q/q′) is the Fermi level at which those charges tie. Levels are counted from the same method's conduction edge in the perfect cell, with its atoms at rest, so a negative one is in the gap and a positive one in the band. That edge is at Γ, from a 2×2×2 mesh. Electrons that spread over more than a quarter of the atoms are the band's, and give no value. Atoms' shares and charges, lengths and harmonic wavenumbers are r²SCAN's. A free energy adds the ideal gas and three modes for each atom that comes or goes, and no other change in the film's vibrations or edges. To see whether the glass itself had relaxed, each full shell's form was undone, with any missing O put back in the best of up to 25 holes. A form one hop away wasn't, and may include such a gain. It's the end of one of the lowest few hops, and others may end lower. A metal counts as bonded to O and to H within 2.65 and 2.45 Å for In and 2.6 and 2.35 Å for Sn. A bond to O is broken or made if it passes that by 0.15 Å on both sides. Coordinates are in Å from the O, the vacant site, the H or the middle of two H.", "film's_making": "The film is modelled by 6 cubic and periodic cells of 155 atoms, with no surface and no hydrogen of their own. They're fully oxidised (In at +3, Sn at +4), so no cation dopes them, and they have no carriers. A learned potential cooled each from a melt, at 30 K/ps from 1,900 to 700 K, at no pressure. Its cations began mixed at random, and cells so small can't show whether they would separate. 3 more of this film's cells were dropped for beginning to crystallise. r²SCAN relaxed the cells to zero pressure, though a cube keeps a shear stress, mostly of 1 to 2 GPa, and aged them: it put a vacancy (neutral, and +2) or a proton at each O, or a hydride beside each metal atom, relaxed, undid that and relaxed again, and kept forms that were over 0.04 eV lower with no O–O or metal–metal bond. A wider search can still find lower ones. A sputtered or ALD film isn't made so, and its structure may differ.", "known_errors": "A random sample of defects was repeated, across some tens of amorphous oxides of In or Sn with various other cations. At the same structures, 34 r²SCAN levels differed in VASP by 0.03 eV, and 70 formation energies by 0.05 (root mean squares; 2 and 4% of the gap). From each method's conduction edge, 136 levels lay on average 0.53 eV higher in r²SCAN than in the RPA with G₀W₀'s edge, and 0.38 higher in HSE06 (20 and 14% of G₀W₀'s gap). DD-PBE0's and HISS's differed from the RPA's by 2 and 4% of it (root mean squares), though their gaps are 19 and 23% wider. None of those was a one-electron level, or that of a hydroxyl's own search. The following tests are of the same methods in amorphous In–Ga–Zn oxides, and not in this film. At 34 sites r²SCAN's search was repeated with twice the effort and another seed. Of their 60 forms, 49 kept their energy within 0.05 eV. Seven came out lower, by up to 0.4 eV (about 30% of r²SCAN's gap), and four higher, by up to 0.75. Forms in five compositions were relaxed again in cells eight times as large, in r²SCAN at the lower cutoff and with no new search. Some bare vacancies then gave their electrons to the band, and fell by 0.4 to 1.5 eV (30% of r²SCAN's gap or more), so the small cell can hold forms that a film wouldn't. They were all three neutral ones whose filled level lay within 0.3 eV of the conduction edge, three of 13 from there to 0.7, and seven of nine at +1 within 0.6, but none of 13 deeper forms. With electrons kept at the defect, 39 levels moved by 0.05 eV (root mean square; 4% of that gap), and 81 formation energies by 0.06, but 20 others, in which more than five atoms move over 0.5 Å, by 0.18 (15%). Where the ionised vacancy barely stays at its site, how far it settles depends on the search. ", "lab_check": "Nothing that this method gives for defects in this film has been checked against measurements. Against six measured amorphous oxides with Sn or Mg, HSE06's gaps were on average 31% too narrow, and HISS's and DD-PBE0's 12 and 15% off (root mean squares). What follows is of the same method in oxides of In, Ga and Zn alone. We found no measured thermodynamic level or formation energy of this defect in an amorphous film, so those and their trends with composition are unchecked. In crystalline ZnO, each method makes the vacancy deep, with no stable +1 charge, as is observed. Its filled level's depth there was 32% (1.0 eV) less than its absorption peak's energy in HSE06, which misses our bar of 0.8 eV, and 9 to 11% less in DD-PBE0 and HISS. With no bar set, 53 neutral vacancies' filled levels in amorphous InGaZnO₄ were compared with the mean optical depths of states in two sorts of transistor, which were put down to vacancies only by comparison with DFT. On average HSE06's were 17 and 31% too shallow, DD-PBE0's 36 and 13% too deep, and HISS's within 15%. HSE06's gap of amorphous InGaZnO₄ is 21% under measured ones, and DD-PBE0's and HISS's are 8 to 9% over.", "cell": {"atoms": "In50 Sn10 O95", "side_Å": 12.66, "film's_density_g/cm³": 6.92}, "site": "cell 5, site 148 (In2Sn), an O that was chosen at random, apart from its cell's others", "that_O_in_the_perfect_film": {"its_metals_(and_how_many_O_each_has)": "Sn at 1.96 Å (5 O), In at 2.18 Å (5 O), In at 2.22 Å (5 O)", "Bader_charge_e": -1.27, "electron's_potential_energy_over_the_mean_at_O_eV": -0.37, "atoms_within_3.5_Å_xyz": "O 0.00 0.00 0.00; Sn -1.86 -0.61 -0.16; In 0.79 1.80 0.94; In 1.82 -1.27 -0.07; O 2.40 0.44 1.02; O -1.81 -0.98 -2.16; O 0.71 -2.74 0.97; O -2.17 -0.60 2.01; O -1.72 2.07 -1.45; O 1.12 2.70 -1.04; In 1.74 1.29 -2.48; O 2.57 -0.56 -1.99; O -0.35 2.19 2.62"}, "cell's_gap_eV": {"r²SCAN": 1.1, "HSE06": 2.04, "DD-PBE0": 2.65, "HISS": 2.99, "HSE06, relaxed": 2.08}, "calculated_static_permittivity_in_the_correction": 17.0, "charges": [{"charge": "+2", "starting_structures": "26, of which 13 went to another place or bonding", "has_settled_at_another_O_site": {"its_metals_(and_how_many_O_each_has)": "Sn at 2.04 Å (5 O), In at 2.28 Å (5 O), In at 2.29 Å (6 O), In at 2.32 Å (6 O)", "Bader_charge_e": -1.3, "electron's_potential_energy_over_the_mean_at_O_eV": -0.0}, "from_the_chosen_site_Å": 2.98, "film's_change": {"furthest_move": "O by 2.64 Å", "move_over_0.5_Å": "7 O, 1 Sn and 3 In", "bonds_broken": "6 In–O and 1 Sn–O", "bonds_made": "8 In–O and 2 Sn–O"}, "atoms_within_3.5_Å_xyz": "O -0.04 -0.95 -1.41; O -1.31 1.11 0.76; In -0.12 2.07 -0.81; In -0.96 -2.27 -0.13; Sn -0.49 0.53 2.53; O 1.42 0.77 2.10; O -0.63 -1.56 2.05; O 1.94 1.35 -1.23; In 2.08 -0.78 -1.58; O 2.70 -1.87 0.05; O -1.01 1.51 -2.75; O -2.97 -1.60 0.07; Sn -0.49 -0.43 -3.36; O 0.40 3.29 0.98; In -3.28 0.24 1.05", "formation_energy_eV": {"r²SCAN": 0.9, "HSE06": 1.03, "DD-PBE0": 1.58, "HISS": 2.16, "HSE06, relaxed": 1.07}, "of_which_the_images'_correction_in_r²SCAN_eV": 0.22, "a_lower_form_one_hop_away": {"hop": "the vacancy moves", "barrier_in_r²SCAN_eV": 0.54, "formation_energy_eV": {"r²SCAN": 0.82, "HSE06": 0.79, "DD-PBE0": 1.35, "HISS": 1.77, "HSE06, relaxed": 0.85}}, "formation_energy_at_the_chosen_site,_before_it_settles_eV": {"r²SCAN": 2.45, "HSE06": 2.48, "DD-PBE0": 3.04, "HISS": 3.57, "HSE06, relaxed": 2.53}}, {"charge": "+1", "starting_structures": "2, of which 1 gave electrons to the conduction band", "trapped_electrons": {"of_the_highest_filled_level": "Sn with 4 O has 33% (and gains 0.62 e)"}, "film's_change": {"furthest_move": "In by 0.63 Å", "move_over_0.5_Å": "2 In", "bonds_broken": "1 In–O", "bonds_made": "2 In–O"}, "trapped_electrons'_Kohn–Sham_level_eV": {"r²SCAN": -0.83, "HSE06": -1.48, "DD-PBE0": -2.08, "HISS": -2.22, "HSE06, relaxed": -1.39}, "formation_energy_eV": {"r²SCAN": 2.91, "HSE06": 2.94, "DD-PBE0": 3.21, "HISS": 3.72, "HSE06, relaxed": 2.97}, "of_which_the_images'_correction_in_r²SCAN_eV": 0.07}, {"charge": "0", "starting_structures": "26, of which 2 gave electrons to the conduction band", "trapped_electrons": {"of_the_highest_filled_level": "Sn with 4 O has 22% (and gains 0.83 e), In with 5 O has 9% (and gains 0.27 e)", "closest_of_those_metals": "Sn–In at 3.04 Å, against 3.74 in the perfect film"}, "has_settled_at_another_O_site": {"its_metals_(and_how_many_O_each_has)": "Sn at 2.04 Å (5 O), In at 2.28 Å (5 O), In at 2.29 Å (6 O), In at 2.32 Å (6 O)", "Bader_charge_e": -1.3, "electron's_potential_energy_over_the_mean_at_O_eV": -0.0}, "from_the_chosen_site_Å": 2.98, "film's_change": {"furthest_move": "O by 2.00 Å", "move_over_0.5_Å": "3 O, 1 Sn and 1 In", "bonds_broken": "2 In–O and 2 Sn–O", "bonds_made": "2 In–O and 2 Sn–O"}, "atoms_within_3.5_Å_xyz": "O -0.25 -0.83 -1.28; O 1.69 0.33 1.03; In 1.78 -0.49 -1.04; O -1.42 1.25 1.27; In -0.37 2.19 -1.11; In -0.98 -2.30 -0.05; Sn 0.48 1.57 2.13; O -0.71 -1.76 1.99; O 1.81 1.57 -1.37; O 0.20 3.13 0.71; O -1.07 1.35 -2.87; Sn -0.44 -0.56 -3.36; O 2.77 -2.06 -0.23; O -3.01 -1.71 0.17", "trapped_electrons'_Kohn–Sham_level_eV": {"r²SCAN": -0.38, "HSE06": -0.92, "DD-PBE0": -1.51, "HISS": -1.47, "HSE06, relaxed": -1.06}, "formation_energy_eV": {"r²SCAN": 2.2, "HSE06": 1.91, "DD-PBE0": 1.92, "HISS": 2.25, "HSE06, relaxed": 1.89}, "formation_energy_at_the_chosen_site,_before_it_settles_eV": {"r²SCAN": 2.58, "HSE06": 2.34, "DD-PBE0": 2.33, "HISS": 2.68, "HSE06, relaxed": 2.33}}], "level_(+2/0)_from_the_conduction_edge_eV": {"r²SCAN": 0.65, "HSE06": 0.44, "DD-PBE0": 0.17, "HISS": 0.04, "HSE06, relaxed": 0.41}, "that_level_with_the_lower_forms_one_hop_away_eV": {"r²SCAN": 0.69, "HSE06": 0.56, "DD-PBE0": 0.29, "HISS": 0.24, "HSE06, relaxed": 0.52}, "stable_charge_at_the_conduction_edge,_before_any_hop": {"r²SCAN": "+2", "HSE06": "+2", "DD-PBE0": "+2", "HISS": "+2", "HSE06, relaxed": "+2"}, "those_methods_agree_on_it": true, "levels_with_every_charge_at_the_chosen_site_eV": {"(+2/0)": {"r²SCAN": 0.06, "HSE06": -0.07, "DD-PBE0": -0.35, "HISS": -0.44, "HSE06, relaxed": -0.1}, "(+2/+1)": {"r²SCAN": 0.46, "HSE06": 0.45, "DD-PBE0": 0.17, "HISS": 0.15, "HSE06, relaxed": 0.44}, "(+1/0)": {"r²SCAN": -0.34, "HSE06": -0.6, "DD-PBE0": -0.88, "HISS": -1.03, "HSE06, relaxed": -0.64}}, "correlation_energy_U_there,_the_second_electron's_level_less_the_first's_eV": {"r²SCAN": -0.8, "HSE06": -1.05, "DD-PBE0": -1.05, "HISS": -1.19, "HSE06, relaxed": -1.08}, "notes": ["At charge +2, the film doesn't go back once the defect is undone, but in r²SCAN stays 0.15 eV over where it began.", "At charge +2, a plain relaxation, as the O left it, took the vacancy to another site, and lower than its form at the chosen site settled, so it settled from there instead."], "note_on_the_runs": "A run of rough relaxations has up to four, with the time of all and the steps of the longest.", "run_times": ["rough r²SCAN relaxations of a search, in our DFT code, 40 runs (154 to 155 atoms): 73 to 3,006 s each on 4 vCPUs (AMD EPYC, Intel Xeon).", "relaxations with a learned potential, and not DFT, 2 runs (154 atoms): 6 s each on one shared H100.", "r²SCAN relaxation and single point, in our DFT code, 7 runs (154 to 155 atoms): 144 to 756 s each on 8 vCPUs (AMD EPYC, Intel Xeon).", "single points in HSE06, DD-PBE0, HISS, with the search for lower states, in our DFT code, 6 runs (154 to 155 atoms): 41 to 127 s each on one H100.", "HSE06 relaxation and single point, in our DFT code, 6 runs (154 to 155 atoms): 22 to 56 s each on one H100.", "the molecule O₂ in each method, in our DFT code (2 atoms): 290 s on 8 vCPUs (AMD EPYC).", "r²SCAN force constants by finite differences, in our DFT code (155 atoms): 560 s on 8 vCPUs (Intel Xeon).", "single points in r²SCAN, HSE06, DD-PBE0, HISS, with the search for lower states, in our DFT code (155 atoms): 112 s on one H100.", "single points in HSE06, with the search for lower states, in our DFT code (155 atoms): 33 s on one H100."]}